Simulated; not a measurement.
{"formula": "Pb", "space_group": "Im-3m", "property": "relaxed structure and formation energy", "method": {"name": "r²SCAN", "program": "our DFT code", "known_error": "On elements in our tests, it missed measured volumes by 1.5% on average. Its competing phases and elements may have used any of our builds. Put on one zero, their energies agreed within 0.13 meV per atom in nine of ten, but about one magnetic run in fifty ended in another state."}, "notes": ["A learned potential took the relaxation's first steps, and DFT finished it. No distortion of lower symmetry was looked for, except any that an order of spins or orbitals brings, so the crystal may be unstable against one.", "The values with spin–orbit coupling rest on a further run, with no atom moved. All the others leave it out. In our tests on six compounds, our DFT code and VASP differed by 0.01 eV per atom on average in the coupling's effect on the formation energy.", "The hull is built from a list of measured and predicted phases of these elements, in the same method. Most of those were relaxed by a learned potential and then loosely by DFT, which in a few left the potential's cell as it was.", "Without spin–orbit coupling, which lowers free atoms of Tl, Pb, Bi and Po, the cohesive energy is too high.", "The states at the Fermi level are averaged over about 0.1 eV.", "The formation energy is relative to fcc Pb."], "caution": "Some of these results are doubtful; see the notes after them.", "values": {"formation_energy_eV_per_atom": 0.041, "energy_above_hull_meV_per_atom": 42, "cohesive_energy_eV_per_atom": 2.78, "band_gap_eV": 0.0, "states_at_fermi_level_per_eV_per_atom": 0.58, "unenhanced_sommerfeld_coefficient_mJ_per_K2_per_mol_of_atoms": 1.36, "density_g_per_cm3": 11.11, "volume_Å3_per_atom": 30.97, "magnetic_order": "none", "formation_energy_with_spin_orbit_eV_per_atom": 0.025, "band_gap_with_spin_orbit_eV": 0.0, "states_at_fermi_level_with_spin_orbit_per_eV_per_atom": 0.65, "dimensions_of_bonding": 3, "is_polar": false, "nearest_neighbours_Å": {"Pb–Pb": 3.43}, "neighbours": {"Pb": "8 Pb at 3.43 Å [cube]"}}, "measured": ["Measured on Pb (Fm-3m): Sommerfeld coefficient 2.98 mJ/(K² mol of atoms).", "Measured on Pb (fcc, Fm-3m): Sommerfeld coefficient 2.99 mJ/(K²·mol of atoms).", "Measured on Pb (Fm-3m): band gap 0 eV (a metal, no gap).", "Measured on Pb (Fm-3m): cohesive energy 2.03 eV per atom (0 K).", "Measured on Pb (Fm-3m): cohesive energy 2.04 eV per atom (0 K).", "Measured on Pb (Fm-3m): cohesive energy 2.03 eV per atom (298 K).", "Measured on Pb (Fm-3m): density 11400 kg/m³, or 11.4 g/cm³ (annealed).", "Measured on Pb (fcc, Fm-3m): density 11.37 g/cm³ (native lead).", "Measured on Pb (Fm-3m): density 11340 kg/m³, or 11.34 g/cm³ (sheet).", "Measured on Pb (Fm-3m): volume 30.32 Å³/atom (diffraction).", "Measured on Pb (Fm-3m): volume 30.33 Å³/atom (diffraction)."], "structure": {"cell": {"a": 3.957}, "sites": [["Pb", "2a", 0, 0, 0]], "relaxed_in": "r²SCAN", "before_relaxation": {"source": "a calculated one from the Materials Project", "space_group": "Im-3m", "cell": {"a": 3.959}, "sites": [["Pb", "2a", 0, 0, 0]]}}, "notes_on_the_results": {"notes": ["In a separate calculation of its elastic constants at 0 K, a strain lowered the structure's energy, so it came out mechanically unstable. These values are for it undistorted.", "The crystal lies 42 meV per atom above another structure of this formula, a measured one (COD 1531228) in space group Fm-3m. That structure has a formation energy of −0.001 eV per atom and 31.0 Å³ per atom, and is listed with 1 atom in its primitive cell. On its own mesh of k-points, that structure's gap is zero in r²SCAN.", "No moments survive from a start with parallel spins."]}, "run_times": {"relaxation_and_ground_state": ["Our DFT code, r²SCAN single point (1 atom, 7×7×7 k-mesh, spin-polarised): 5 s on 4 vCPUs (AMD EPYC).", "Our DFT code, r²SCAN relaxation, 2 runs (1 atom): 7 s (19×19×19 k-mesh, 4 steps) and 9 s (15×15×15 k-mesh, 6 steps) on 4 vCPUs (AMD EPYC).", "Our DFT code, r²SCAN single point with band energies (1 atom, 12×12×12 k-mesh, bands at 232 k-points): 5 s on 4 vCPUs (AMD EPYC).", "Our DFT code, r²SCAN single point with density of states (1 atom, 17×17×17 k-mesh): 7 s on 4 vCPUs (AMD EPYC).", "Our DFT code, r²SCAN+SOC single point with density of states (1 atom, 17×17×17 k-mesh): 10 s on 4 vCPUs (AMD EPYC).", "Together these used 2.9 vCPU-minutes."]}}